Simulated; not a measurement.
{"formula": "Ba2Pd4GeAs3", "space_group": "P-4m2", "property": "plasma frequency and Fermi velocity", "method": {"name": "r²SCAN", "program": "The DFT code and BoltzTraP2 26.3.1", "known_error": "In our tests on 28 metals, its plasma frequencies missed the measured ones by 13% in the median and were mostly too high, most of all in the magnets Fe and FeSn, at 1.7 and 2.6 times the measured."}, "notes": ["BoltzTraP2 interpolated the bands from 654 irreducible k-points. The sums over the Fermi surface are at 300 K, without spin–orbit coupling. The plasma frequency is Drude's, unscreened. All electrons are taken to have one mean free path λ, which isn't calculated. Correlations that make electrons heavier are left out."], "values": {"plasma_frequency_eV": 3.93, "rms_fermi_velocity_1e5_m_per_s": 4.71, "resistivity_times_mean_free_path_1e-16_ohm_m2": 15.9, "lowest_plasma_frequency_eV": 2.03, "highest_plasma_frequency_eV": 4.6, "resistivity_times_mean_free_path_along_best_axis_1e-16_ohm_m2": 11.9, "resistivity_times_mean_free_path_along_worst_axis_1e-16_ohm_m2": 46.3}, "structure": {"cell": {"a": 4.521, "c": 10.311}, "sites": [["Ba", "2g", 0, 0.5, 0.25], ["Pd", "1a", 0, 0, 0], ["Pd", "1b", 0.5, 0.5, 0], ["Pd", "2g", 0, 0.5, 0.6186], ["Ge", "1c", 0.5, 0.5, 0.5], ["As", "1d", 0, 0, 0.5], ["As", "2g", 0, 0.5, 0.8758]], "relaxed_in": "r²SCAN", "starting_structure": "a calculated one from the Alexandria database"}, "ground_state": {"method": "r²SCAN", "program": "dft", "energy_above_hull_meV_per_atom": 53, "magnetic_order": "none"}, "notes_on_the_results": {"notes": ["The plasma frequency is 4.60 eV in the ab plane and 2.03 along c, with a root mean square of 3.93. On their own k-mesh, these sums have 0.56 states per eV and atom at the Fermi level.", "The resistivity times λ is 11.9 × 10⁻¹⁶ Ω m² in the ab plane and 46.3 along c, with a harmonic mean of 15.9."]}, "run_times": {"this_property": ["r²SCAN single point with band energies (10 atoms, 216 k-points, bands at 50 k-points): 16 s on 4 vCPUs (AMD EPYC).", "r²SCAN single point with band energies, 6 runs (10 atoms, 216 k-points): from 13 s (bands at 105 k-points) to 38 s (bands at 320 k-points) on 16 vCPUs (AMD EPYC), summing to 3.1 min.", "BoltzTraP2, band interpolation and Boltzmann transport, 4 runs (10 atoms, 6 bands): from 4 s (50 irreducible k-points) to 8 s (654 irreducible k-points) on 4 vCPUs (AMD EPYC), summing to 22 s.", "Together these used 52 vCPU-minutes."]}}